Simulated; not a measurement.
{"formula": "RbNa2LaBr6", "space_group": "R3", "property": "spin–orbit splittings at the band edges", "method": {"name": "r²SCAN with spin–orbit coupling", "program": "dft", "known_error": "In our tests on 11 semiconductors with no atom heavier than tellurium, r²SCAN's split-off energies were typically 5% under the measured ones (in Carrier and Wei, arXiv:cond-mat/0403409), while its gaps are usually too narrow, and its spin splittings have had only one test against measurement (Sakano et al., arXiv:1205.3005)."}, "notes": ["The bands, and so the gap, were made self-consistent with spin–orbit coupling, with no atom moved.", "Coordinates of k are in the reciprocal axes of the conventional cell.", "The remaining notes are on the crystal's structure and ground state.", "The gap of a halide in r²SCAN+rVV10 is typically 25 to 35% too narrow, by our tests."], "structure": {"cell": {"a": 7.615, "c": 20.418}, "sites": [["Rb", "3a", 0, 0, 0], ["Na", "3a", 0, 0, 0.207], ["Na", "3a", 0, 0, 0.7208], ["La", "3a", 0, 0, 0.525], ["Br", "9b", -0.0059, 0.319, 0.1241], ["Br", "9b", 0.0902, 0.7444, 0.2878]], "relaxed_in": "r²SCAN+rVV10", "starting_structure": "a calculated one from the Alexandria database"}, "values": {"r²SCAN_gap_without_the_coupling_eV": 4.37, "r²SCAN_gap_with_the_coupling_eV": 4.19, "valence_top_at": "Γ", "conduction_bottom_at": "near k = (0, 0.08, 0.92)", "valence_spin_splitting_meV": 0, "valence_spin_splitting_coefficient_α_eV_Å": "under 0.05", "conduction_spin_splitting_meV": 3, "conduction_spin_splitting_coefficient_α_eV_Å": "under 0.05"}, "ground_state": {"method": "r²SCAN+rVV10", "program": "dft", "energy_above_hull_meV_per_atom": 62, "magnetic_order": "none"}, "notes_on_the_results": {"notes": ["Without the coupling, neither edge is a threefold level that lies clear of the other bands, so no split-off energy is given.", "Spins at the valence edge: the band's two branches lie within 1 meV of each other. Near Γ they have no splitting that is linear in k, or one with a coefficient under 0.05 eV Å. The fit gives about 0.026, which is too small to be resolved here.", "Spins at the conduction edge: the band's two branches lie 3.1 meV apart. The edge lies 0.196 Å⁻¹ from the zone-boundary point k = (0, 0, 1.5), where time reversal makes them meet, and 1.1 meV lower than the band there. Near that point they have no splitting that is linear in k, or one with a coefficient under 0.05 eV Å. The fit gives about 0.013, which is too small to be resolved here."]}, "run_times": {"this_property": ["r²SCAN single point, 2 runs (10 atoms): 12 s (3×3×3 k-mesh) and 37 s (5×5×5 k-mesh) on 4 vCPUs (Intel Xeon).", "r²SCAN single point with band energies, 2 runs (10 atoms, 3×3×3 k-mesh): 17 s (bands at 19 k-points) and 28 s (bands at 51 k-points) on 4 vCPUs (Intel Xeon).", "r²SCAN+SOC single point with band energies (10 atoms, 3×3×3 k-mesh, with a search for the band edges over many further k-points): 38 s on 16 vCPUs (Intel Xeon).", "Together these used 16 vCPU-minutes."]}}